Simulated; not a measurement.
{"material": "amorphous Al₅₄La₄₆ oxynitride with 14% N", "nominal_atomic_percent": {"Al": 22.48, "La": 19.15, "N": 8.17, "O": 50.19}, "how_its_cells_were_made": "The learned potential PET-MAD-S 1.6 cooled 6 melts of about 102 atoms (starting temperature 3700 to 4000 K) at 81 to 88 K/ps, with its pressure corrected to DFT's, to 45% of their starting temperature, and then to 300 K in a few ps. VASP, in r²SCAN+rVV10 without spin, then relaxed each glass's atoms and volume at 0 K. Springs kept the hot anions from pairing. So fast a quench leaves more disorder than a real glass has, and the composition may really crystallise or unmix.", "cell": "Number 6 of 6. One cell's values scatter about the glass's.", "atoms_in_the_cell": {"Al": 23, "La": 20, "N": 9, "O": 51}, "structure": {"method": "A learned potential's quench, last relaxed in r²SCAN+rVV10 by our DFT code.", "cubic_cell_side_angstrom": 11.375, "positions_angstrom": {"Al": [[1.78, 9.36, 3.69], [5.11, 4.1, 10.96], [2.62, 10.24, 9.58], [6.79, 8.23, 4.06], [9.75, 9.13, 3.32], [8.11, 5.32, 11.23], [6.15, 8.79, 6.88], [2.3, 5.46, 9.0], [9.43, 1.47, 7.08], [2.56, 0.91, 3.55], [10.11, 7.39, 0.87], [3.15, 1.76, 6.5], [1.12, 6.28, 2.68], [7.56, 6.22, 6.3], [2.77, 3.41, 1.76], [1.4, 7.96, 7.84], [10.37, 7.64, 5.9], [2.88, 5.58, 0.19], [1.0, 7.91, 10.55], [8.54, 10.27, 5.81], [11.3, 0.43, 9.51], [0.39, 2.81, 8.1], [3.47, 9.83, 6.73]], "La": [[5.69, 5.88, 2.13], [8.76, 1.54, 10.55], [0.7, 3.31, 4.89], [3.0, 2.08, 9.86], [0.38, 10.79, 6.17], [9.29, 5.55, 3.49], [4.01, 9.11, 1.33], [5.67, 11.24, 4.55], [5.57, 1.61, 1.58], [9.22, 9.56, 8.87], [5.19, 3.52, 4.94], [5.0, 7.26, 9.64], [9.01, 1.46, 3.09], [0.23, 10.95, 1.2], [10.31, 5.74, 8.83], [11.2, 3.65, 0.73], [2.84, 6.59, 5.38], [7.47, 9.86, 0.94], [5.92, 0.16, 8.54], [6.52, 3.64, 8.36]], "N": [[7.23, 10.24, 7.02], [2.42, 10.71, 2.6], [2.82, 6.79, 7.89], [6.45, 5.27, 10.47], [3.6, 4.69, 10.05], [10.4, 0.08, 7.98], [10.59, 2.85, 6.74], [11.36, 7.89, 9.01], [4.51, 3.82, 1.35]], "O": [[6.72, 7.24, 7.48], [7.67, 1.06, 1.11], [7.58, 10.85, 10.04], [10.11, 7.58, 4.2], [5.7, 8.86, 11.06], [8.07, 9.52, 4.23], [10.3, 3.47, 3.22], [5.55, 2.43, 10.37], [6.78, 1.92, 3.74], [1.48, 6.18, 10.61], [5.63, 10.74, 2.21], [3.01, 3.4, 5.69], [5.57, 8.79, 5.21], [2.66, 9.24, 5.27], [0.93, 4.46, 8.53], [4.02, 0.1, 6.44], [9.32, 6.39, 6.66], [1.9, 2.43, 2.91], [6.05, 8.14, 2.5], [6.94, 4.59, 6.35], [9.25, 4.12, 10.52], [3.99, 11.27, 9.81], [10.41, 1.65, 1.09], [2.56, 8.79, 10.54], [4.82, 2.36, 7.33], [1.94, 2.74, 0.35], [4.55, 5.55, 4.16], [10.2, 10.95, 10.62], [0.68, 7.7, 6.27], [2.07, 9.75, 7.89], [4.71, 9.18, 7.81], [0.05, 9.79, 3.9], [7.98, 1.85, 8.1], [9.21, 0.5, 5.5], [2.06, 7.75, 2.97], [2.01, 5.05, 1.69], [9.18, 6.77, 10.86], [1.9, 1.83, 7.8], [1.43, 11.34, 10.23], [7.97, 5.15, 1.62], [11.26, 2.19, 9.7], [4.23, 1.44, 3.79], [9.0, 8.15, 1.96], [1.82, 1.01, 5.19], [4.03, 6.8, 0.65], [10.95, 6.11, 1.78], [9.81, 9.22, 6.42], [7.38, 6.68, 4.59], [0.06, 8.5, 0.52], [0.99, 5.55, 4.27], [9.56, 10.64, 2.33]]}}, "density": {"method": "The volume that VASP's r²SCAN+rVV10 gave after the learned potential's quench.", "known_error": "It was 4% from the measured density (root mean square) in 45 oxide glasses and dense films.", "g_per_cm3": 4.9}, "thermal_conductivity": {"method": "Calculated by the harmonic theory of Allen and Feldman, in r²SCAN+rVV10 without spin, by our plane-wave PAW DFT code. That relaxed the cell's atoms again at its volume, to 0.003 eV/Å, and found its force constants by perturbation theory, at 500 eV and Γ. They were interpolated to 4×4×4 wavevectors, with the long-ranged forces of the Born charges. A mode's diffusivity sums its couplings to the others by the heat flux, and we gave that sum's delta function a Gaussian's standard deviation of 1.1 meV, which is four spacings of the lower half of the modes. The modes have Bose–Einstein statistics, and the structure is frozen at every temperature. Anharmonicity, the long free paths of sound waves, any electrons' heat and a film's interfaces are left out.", "known_error": "It usually reads low, and it failed its check on films. For about 55 bulk oxide glasses at room temperature, it gave a median 0.8 of the measured value, and 0.65 to 1.1 for eight in ten. About a quarter of those were measured as diffusivities, which we multiplied by our own heat capacities. For 19 oxide and nitride films the median was 0.8 too, but that range was 0.5 to 1.6, and it predicted the changes between one laboratory's films no better than assuming none. In–Zn and In–Ga–Zn oxides read 0.45 to 0.75, and no oxide of Hf or Zr could be checked. Other temperatures are nearly unchecked, and the cold values can be much lower still, as Si₃N₄'s was at 100 K.", "at_300_k_w_per_m_k": 0.793, "along_x_y_and_z_at_300_k_w_per_m_k": [0.834, 0.806, 0.74], "by_temperature_w_per_m_k": {"100 K": 0.376, "150 K": 0.537, "200 K": 0.653, "250 K": 0.735, "300 K": 0.793, "400 K": 0.866, "500 K": 0.906, "600 K": 0.93}}, "dielectric_response": {"method": "Perturbation theory in r²SCAN+rVV10 by our DFT code, on a shifted 2×2×2 mesh, with the ions' part from the harmonic modes at Γ. One soft mode can dominate that part in a cell.", "known_error": "These weren't themselves checked against measurements. In 356 oxide cells both constants were a median 2% above those of a method in VASP, whose static constant erred by about 25% against measured oxides. That one was 1.6 to 1.8 times too high for five of nine films with much La or Zr, and only 0.4 to 0.6 of the four highest measured constants, those of Nb₂O₅, SrTa₂O₆, LaLuO₃ and a bismuth borate.", "electronic_dielectric_constant": 3.87, "static_dielectric_constant": 16.8, "mean_born_charges_e": {"Al": 2.6, "La": 3.99, "N": -2.62, "O": -2.27}}, "run_times": ["r²SCAN+rVV10 relaxation, perturbation theory with a field and Allen–Feldman sums in our DFT code (103 atoms): 561 s on 16 vCPUs (AMD EPYC)."]}